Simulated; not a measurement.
{"title": "Selective deposition: binding and first reactions of GeH₄ [germane] on Si(110), with one H on each top Si atom", "notation": "A star marks what is bound to the surface.", "series": [{"series": "Selective deposition: GeH₄ [germane] on each surface", "what_changes": "the surface"}, {"series": "Selective deposition: each precursor on Si(110), with one H on each top Si atom", "what_changes": "the precursor"}], "method": {"slab": "The slab was cut from the bulk crystal, with 5 atomic layers and an H-capped back. The lowest layer and its H are held. For this record DFT relaxed all but the 24 held atoms of the slab's 84 (Si₆₀H₂₄), in a periodic cell of 11.53 by 10.87 Å at 90° (1.25 nm²) that is 27.5 Å high.", "dft": "Plane-wave PAW DFT, with a cutoff of 510 eV (around which the plane waves fade out), a 2×2 mesh of k-points shifted from Γ by 0.5 and 0.5 of a step, Gaussian smearing of 0.01 eV and a dipole correction. Each gas is one molecule in a box, at the same cutoff. Structures were converged on r²SCAN+rVV10's own forces, to 0.03 eV/Å unless a doubt says otherwise, by our optimiser, in which a learned potential only chooses the next point. Each energy is then a single point with a search for lower electronic states, magnetic ones included. The values in HSE06-D3(BJ), optB88-vdW, rev-vdW-DF2 and ωB97M-V are such single points on r²SCAN+rVV10's structures, and not those methods' own minima or saddles.", "search_for_poses": "Poses of the whole molecule were proposed by the learned potential PET-MAD-S 1.6.0 and another learned potential, from 208 starts and by brief heating. DFT relaxed 6 of the lowest. The bound state is the lowest that stayed whole, of those and of the reactions' own starts, and a lower one may exist.", "search_for_reactions": "The sorts of reaction were chosen by rule, from the molecule's groups and the face's sites. Each was searched with the potential PET-MAD (PET-MAD-S 1.6, learned from r²SCAN without spin), with D3(BJ) added, from many docked starts at a few sites of each kind and from the lowest poses, by climbing from half-made bonds and by driving them. A second search with a learned potential proposed further paths. DFT followed the likeliest paths of the likeliest sorts, going by their tops and by how firmly their products are held. A product is its own path's, and a lower one may lie at another site. A saddle has a negative curvature in DFT, and was followed down on both sides. No barrier was searched for between the gas, the bound state and a path's own start. A lower path, or another reaction altogether, may exist.", "warnings": "The optimiser's points go through the program's interface for dynamics, which can warn of a trajectory's energy whenever the search jumps to an unrelated structure. A real change of electronic state at a given structure shows against its single point, and is then listed as a doubt.", "states": "All of these are r²SCAN+rVV10's, unless a key names another method. An atom's number is its place in the cell, and a bonded neighbour is any atom within about 1.3 times the sum of the covalent radii, which at a saddle can be a mere contact. Energies count from the surface before the step, with any arriving gas far away. An imaginary wavenumber is from DFT's curvature along a direction that the optimiser's model gave, so its size is a lower limit. Bader's charges are left out where their basins were doubtful, and on a slab with covalent bonds between like atoms, where their signs can mislead. Löwdin's are on another scale, and are too positive by the electrons that their orbitals miss, as their mean shows. A slab's gap and edges are those of the whole thin slab at its k-points, surface states and underside included, so they aren't the material's own. Those points omit Γ, so they can overstate even the slab's gap, and serve only to compare states. Where a molecule has no bound empty level, its LUMO is a state of its box. The dipole is the whole cell's, and is positive where its positive end is on top. Lists of vibrations hold the other atoms still, and so can give a smaller imaginary one. Positions are those of the molecule and the atoms that hold it, with the vacuum along +z."}, "known_errors": ["This method's transition states missed our check against measurements: r²SCAN+rVV10 put 18 of 19, mostly of small molecules on silicon and metals, lower against the gas than experiments do, and was off by 0.38 eV on average (76% of their mean size, or 3.7 decades in a rate at 250 °C), and rev-vdW-DF2 by 0.30 eV (59%). A second check judged r²SCAN+rVV10's mean errors by pass marks that we fixed beforehand. Its measurements are mostly of small molecules, and its desorptions mostly of weakly bound ones, near 200 K. The 55 free-energy barriers to desorption from metals were 22% off, mostly too high, which passes, but is no better than guessing one value for all (rev-vdW-DF2 was 30% off, mostly too low, and misses). Without Au and Ag r²SCAN+rVV10's error is 32%, which would miss. The 31 on bare oxides and graphite were 18% off, which passes (rev-vdW-DF2 was 29% off, and misses). The 20 prefactors of desorption were 1.5 decades off, mostly too high, which only just passes, but is no better than guessing one value for all. The 16 free-energy barriers to a first reaction on metals were 26% off, mostly too low, which misses (rev-vdW-DF2 was 26% off, mostly too low, and misses). The 14 free-energy barriers to a layer's decomposition on metals were 51% off, mostly too high, which misses, and is no better than guessing one value for all (rev-vdW-DF2 was 50% off, and misses). The worst was four times too high, in a perfect layer that left its fragments no free site, and 3 more layers gave no value. The 10 chances that a precursor reacts at a collision were 4.2 decades off, too high in 8, which misses, and is no better than guessing one value for all (rev-vdW-DF2 was 4.0 decades off, too high in 8, and misses). About half of those references are our estimates from the dose that saturates a face, whereas the calculation is for its best site. The 12 chances that H₂ or CH₄ reacts at a collision with a metal were 1.6 decades off, too high in 12, which passes (rev-vdW-DF2 was 1.0 decades off, too high in 10, and passes). The 43 full layers' densities were 27% off, which misses. On metals the outcome was right for 42 of 43 molecules that react on heating, and 18 of 27 that leave whole, which misses. Another 5 of its slowest cases hadn't ended. No rate was checked for a precursor of Mo, Ru or Hf, on a native oxide, or for any precursor on a layer.", "In r²SCAN+rVV10, 39 bound states moved by 0.02 eV on average (1% of the binding), and by 0.2 eV at most. The tops of 34 fastest reactions moved by 0.11 eV (11% of the barrier): four were lower by 0.1 to 0.5 eV, and three were higher, the worst by 0.8 and 1.2 eV. Once a slower reaction's top fell by 0.5 eV, which made it the fastest. Both searches share their potentials and their rules for sites, so they can miss the same path.", "Outside the rates, energies are electronic ones, extrapolated to no smearing, with no zero-point, thermal or entropy terms and no spin–orbit coupling. They hold for this slab and coverage, and the slab's size wasn't varied for this case.", "The face is one ideal slab, without steps, defects or impurities other than any that its description names, and it carries one such molecule in each cell.", "These are calculated steps on ideal slabs, and no forecast of whether or where a film grows, even where the methods agree. A rule that we built on such steps called 22 of 50 published cases of selective deposition rightly (44%), where always saying “no selectivity” gets 25."], "binding": {"value": {"quantity": "adsorption energy, which is negative where it binds. With its sign turned it's the barrier to desorption, if none lies in the way of adsorption", "eV": {"r²SCAN+rVV10": -0.15, "HSE06-D3(BJ)": -0.22, "optB88-vdW": -0.21, "rev-vdW-DF2": -0.15, "ωB97M-V": -0.2}, "agreement": "The slab's 5 methods with dispersion agree on the sign, and span 0.07 eV, or 47% of r²SCAN+rVV10's value."}, "relaxed_poses_above_the_lowest_in_r²SCAN+rVV10_eV": "0.00, 0.00, 0.01, 0.01, 0.01, 0.02. These are the relaxations' own energies, before any search for a lower magnetic state.", "held_by": "no bond or hydrogen bond, going by distances", "shortest_distances_Å": {"its Ge to the face's H": 3.09}, "states": {"the surface alone": {"bonded_neighbours_Å": {"Si49": "H73 1.50, Si56 2.34, Si58 2.34, Si46 2.35", "H73": "Si49 1.50"}, "loewdin_charges_e": {"Si49": 0.14, "H73": -0.05, "mean of all atoms": 0.04}, "gap_eV": {"r²SCAN+rVV10": 2.07, "HSE06-D3(BJ)": 2.5}, "band_edges_from_the_vacuum_eV": {"r²SCAN+rVV10": {"highest_filled": -5.3, "lowest_empty": -3.23}, "HSE06-D3(BJ)": {"highest_filled": -5.52, "lowest_empty": -3.02}}, "dipole_e_Å": 0.0}, "the free molecule": {"bonded_neighbours_Å": {"Ge85": "H87 1.52, H89 1.52, H88 1.52, H86 1.52"}, "loewdin_charges_e": {"Ge85": 0.39, "mean of all atoms": 0.04}, "homo_lumo_gap_eV": {"r²SCAN+rVV10": 8.5, "HSE06-D3(BJ)": 8.66}}, "the bound molecule": {"bonded_neighbours_Å": {"Si49": "H73 1.50, Si56 2.34, Si58 2.35, Si46 2.35", "H73": "Si49 1.50", "Ge85": "H86 1.52, H88 1.52, H89 1.52, H87 1.52"}, "loewdin_charges_e": {"Si49": 0.14, "H73": -0.06, "Ge85": 0.37, "mean of all atoms": 0.04}, "gap_eV": {"r²SCAN+rVV10": 2.07, "HSE06-D3(BJ)": 2.5}, "dipole_e_Å": 0.01}}, "vibrations": {"method": "r²SCAN+rVV10, harmonic, with imaginary wavenumbers written as negative", "moving_atoms": "H4Ge", "zero_point_energy_less_the_reactants_eV": 0.02, "wavenumbers_per_cm": [2169, 2167, 2164, 2152, 937, 935, 818, 817, 815, 154, 107, 87, 38, 16, 13]}, "positions_Å": "Si46 5.77 2.72 12.96; Si49 5.76 4.08 14.87; Si56 3.84 5.43 14.88; Si58 7.69 5.43 14.88; H73 5.76 3.19 16.07; Ge85 6.52 4.36 18.82; H86 5.72 3.09 19.04; H87 7.78 4.04 18.02; H88 6.91 4.96 20.16; H89 5.68 5.37 18.04"}, "reactions": [{"sort": "exchange of its H with the face's Si–H", "equation": "Si–H* + GeH₄ → Si–GeH₃* + H₂", "reacting_bonds": {"where_the_path's_search_began": "at a SiH bonded to three Si, with that group's own hydrogen", "bonds_to_form": ["H83–H86", "Ge85–Si59"], "bonds_to_break": ["Si59–H83", "Ge85–H86"]}, "outcome": "One saddle was found on the path. The product has a lower form, which a learned potential found and DFT relaxed, and the way to it wasn't calculated. The reaction energy is that form's.", "doubts": ["Some of these results are doubtful; see the notes after them."], "values": [{"quantity": "barrier, from the bound molecule to the highest saddle", "eV": {"r²SCAN+rVV10": 2.42, "HSE06-D3(BJ)": 2.42, "optB88-vdW": 2.26, "rev-vdW-DF2": 2.2, "ωB97M-V": 2.85}, "agreement": "The slab's 5 methods with dispersion span 0.65 eV, or 27% of r²SCAN+rVV10's value."}, {"quantity": "energy of the highest saddle, from the reactants apart", "eV": {"r²SCAN+rVV10": 2.27, "HSE06-D3(BJ)": 2.21, "optB88-vdW": 2.04, "rev-vdW-DF2": 2.05, "ωB97M-V": 2.66}, "agreement": "The slab's 5 methods with dispersion agree on the sign, and span 0.62 eV, or 27% of r²SCAN+rVV10's value."}, {"quantity": "reaction energy with the by-product in the gas, from the reactants apart", "eV": {"r²SCAN+rVV10": -0.21, "HSE06-D3(BJ)": -0.33, "optB88-vdW": -0.28, "rev-vdW-DF2": -0.24, "ωB97M-V": -0.17}, "agreement": "The slab's 5 methods with dispersion agree on the sign, and span 0.16 eV, or 76% of r²SCAN+rVV10's value."}], "notes": ["HSE06-D3(BJ)'s values are less sure, since the program warned of the saddle (dispersion reference change)."], "states": [{"state": "the path's start", "is": "a minimum", "energy_eV": -0.15, "lengths_Å": {"H83–H86": 2.9, "Ge85–Si59": 4.08, "Si59–H83": 1.5, "Ge85–H86": 1.52}, "bonded_neighbours_Å": {"Si59": "H83 1.50, Si54 2.34, Si52 2.34, Si41 2.35", "H83": "Si59 1.50", "Ge85": "H86 1.52, H89 1.52, H88 1.52, H87 1.52", "H86": "Ge85 1.52"}, "loewdin_charges_e": {"Si59": 0.14, "H83": -0.06, "Ge85": 0.37, "H86": -0.04, "mean of all atoms": 0.04}, "gap_eV": {"r²SCAN+rVV10": 2.07, "HSE06-D3(BJ)": 2.5}, "dipole_e_Å": 0.01}, {"state": "the saddle", "is": "a saddle", "energy_eV": 2.27, "lengths_Å": {"H83–H86": 0.87, "Ge85–Si59": 3.18, "Si59–H83": 1.94, "Ge85–H86": 1.91}, "angles_deg": {"Si59–H83–H86": 135, "Ge85–H86–H83": 118, "H83–Si59–Ge85": 50, "H86–Ge85–Si59": 56}, "imaginary_wavenumber_per_cm": 646, "bonded_neighbours_Å": {"Si59": "Si54 2.35, Si52 2.35, Si41 2.36", "H83": "H86 0.87", "Ge85": "H87 1.56, H89 1.57, H88 1.63, H86 1.91", "H86": "H83 0.87, Ge85 1.91"}, "loewdin_charges_e": {"Si59": 0.17, "H83": -0.04, "Ge85": 0.21, "H86": 0.05, "mean of all atoms": 0.04}, "gap_eV": {"r²SCAN+rVV10": 1.86, "HSE06-D3(BJ)": 2.29}, "dipole_e_Å": -0.04}, {"state": "the path's end", "is": "a minimum", "energy_eV": 1.03, "lengths_Å": {"H83–H86": 0.74, "Ge85–Si59": 2.89, "Si59–H83": 6.25, "Ge85–H86": 4.67}, "bonded_neighbours_Å": {"Si59": "H88 1.63, Si52 2.33, Si54 2.34, Si41 2.36, Ge85 2.89", "H83": "H86 0.74", "Ge85": "H89 1.58, H87 1.58, H88 1.72, Si59 2.89", "H86": "H83 0.74"}, "loewdin_charges_e": {"Si59": 0.23, "H83": 0.03, "Ge85": 0.06, "H86": 0.05, "mean of all atoms": 0.04}, "gap_eV": {"r²SCAN+rVV10": 2.04, "HSE06-D3(BJ)": 2.48}, "dipole_e_Å": -0.13, "other_bonds_since_the_reactants": "Si59–H88 formed"}, {"state": "the leaving gas", "is": "a molecule of H₂", "lengths_Å": {"H83–H86": 0.74}, "bonded_neighbours_Å": {"H83": "H86 0.74", "H86": "H83 0.74"}, "loewdin_charges_e": {"H83": 0.04, "H86": 0.04, "mean of all atoms": 0.04}, "homo_lumo_gap_eV": {"r²SCAN+rVV10": 10.91, "HSE06-D3(BJ)": 11.48}}, {"state": "the settled product", "bonded_neighbours_Å": {"Si59": "Si52 2.34, Si54 2.34, Si41 2.36, Ge85 2.39", "Ge85": "H88 1.52, H87 1.53, H89 1.53, Si59 2.39"}, "loewdin_charges_e": {"Si59": 0.03, "Ge85": 0.24, "mean of all atoms": 0.04}, "gap_eV": {"r²SCAN+rVV10": 2.05, "HSE06-D3(BJ)": 2.49}, "dipole_e_Å": -0.02}], "vibrations_at_its_top": {"method": "r²SCAN+rVV10, harmonic, with imaginary wavenumbers written as negative", "moving_atoms": "H5GeSi", "zero_point_energy_less_the_reactants_eV": -0.07, "wavenumbers_per_cm": [2409, 2003, 1929, 1602, 1168, 1068, 976, 854, 808, 639, 621, 551, 381, 363, 356, 250, 177, 79, 42, 31, -652]}, "positions_Å": {"the saddle": "Si41 0.00 12.24 13.01; Si52 -1.91 9.49 14.86; Si54 1.92 9.49 14.86; Si59 0.01 10.85 14.91; H83 1.09 11.75 16.24; Ge85 -0.82 12.09 17.71; H86 0.92 12.23 16.95; H87 -0.50 10.59 17.97; H88 -0.95 12.01 16.09; H89 -2.20 12.28 18.44", "the settled product": "Si41 0.00 12.24 13.01; Si52 -1.93 9.50 14.85; Si54 1.92 9.50 14.86; Si59 -0.01 10.84 14.91; Ge85 -0.12 11.70 17.14; H87 -1.54 12.12 17.49; H88 0.83 12.84 17.46; H89 0.24 10.50 18.03"}, "notes_on_the_results": {"doubts": ["Its path stops while the new Ge–Si bond is still long, and the product that is given is the finished one. No barrier between the two was searched for, so the rate is an upper limit."]}}, {"sort": "scission of its Ge–H bond", "equation": "GeH₄ → GeH₃* + H*, opening one of the face's Si–Si bonds", "reacting_bonds": {"where_the_path's_search_began": "with the molecule's Ge brought to a SiH bonded to three Si, and its H to a SiH bonded to three Si, across the bond between those", "bonds_to_form": ["Ge85–Si59", "H86–Si52"], "bonds_to_break": ["Ge85–H86", "Si59–Si52"]}, "outcome": "One saddle was found on the path.", "values": [{"quantity": "barrier, from the bound molecule to the highest saddle", "eV": {"r²SCAN+rVV10": 2.51, "HSE06-D3(BJ)": 2.52, "optB88-vdW": 2.5, "rev-vdW-DF2": 2.4, "ωB97M-V": 2.89}, "agreement": "The slab's 5 methods with dispersion span 0.49 eV, or 20% of r²SCAN+rVV10's value."}, {"quantity": "energy of the highest saddle, from the reactants apart", "eV": {"r²SCAN+rVV10": 2.36, "HSE06-D3(BJ)": 2.3, "optB88-vdW": 2.29, "rev-vdW-DF2": 2.25, "ωB97M-V": 2.7}, "agreement": "The slab's 5 methods with dispersion agree on the sign, and span 0.45 eV, or 19% of r²SCAN+rVV10's value."}, {"quantity": "reaction energy with all the products on the surface, from the reactants apart", "eV": {"r²SCAN+rVV10": 0.76, "HSE06-D3(BJ)": 0.56, "optB88-vdW": 0.7, "rev-vdW-DF2": 0.74, "ωB97M-V": 0.63}, "agreement": "The slab's 5 methods with dispersion agree on the sign, and span 0.20 eV, or 26% of r²SCAN+rVV10's value."}], "states": [{"state": "the saddle", "is": "a saddle", "energy_eV": 2.36, "lengths_Å": {"Ge85–Si59": 2.54, "H86–Si52": 1.79, "Ge85–H86": 2.02, "Si59–Si52": 2.49}, "angles_deg": {"H86–Ge85–Si59": 44, "Si52–Si59–Ge85": 96, "Ge85–H86–Si52": 158, "Si59–Si52–H86": 46}, "imaginary_wavenumber_per_cm": 603, "bonded_neighbours_Å": {"Si52": "H76 1.50, H86 1.79, Si57 2.35, Si47 2.36, Si59 2.49", "Si59": "H83 1.52, H86 1.78, Si41 2.40, Si54 2.41, Si52 2.49, Ge85 2.54", "Ge85": "H89 1.53, H87 1.53, H88 1.53, Si59 2.54", "H86": "Si59 1.78, Si52 1.79"}, "loewdin_charges_e": {"Si52": 0.23, "Si59": 0.2, "Ge85": 0.31, "H86": -0.02, "mean of all atoms": 0.04}, "gap_eV": {"r²SCAN+rVV10": 1.74, "HSE06-D3(BJ)": 2.17}, "dipole_e_Å": 0.08}, {"state": "the path's end", "is": "a minimum", "energy_eV": 0.76, "lengths_Å": {"Ge85–Si59": 2.39, "H86–Si52": 1.49, "Ge85–H86": 3.14, "Si59–Si52": 3.34}, "bonded_neighbours_Å": {"Si52": "H86 1.49, H76 1.49, Si57 2.35, Si47 2.37", "Si59": "H83 1.49, Si41 2.31, Si54 2.32, Ge85 2.39", "Ge85": "H88 1.52, H87 1.53, H89 1.53, Si59 2.39", "H86": "Si52 1.49"}, "loewdin_charges_e": {"Si52": 0.28, "Si59": 0.15, "Ge85": 0.24, "H86": -0.08, "mean of all atoms": 0.04}, "gap_eV": {"r²SCAN+rVV10": 2.03, "HSE06-D3(BJ)": 2.47}, "dipole_e_Å": -0.01}]}], "rates": {"about": "Rates are by transition-state theory, from each named method's energies on r²SCAN+rVV10's structures, with a value for each temperature. The spread is the range of the methods' logarithms. rev-vdW-DF2 and optB88-vdW are close kin, so their agreement shows little. Gases are ideal, with their translation, rigid rotation, symmetry number and spin. Calculated vibrations are r²SCAN+rVV10's harmonic ones, of the whole molecule and of the surface's light atoms that it engages. A small imaginary one counts as real, and any under 50 cm⁻¹ is raised to that. Estimated vibrations come from a rule of ours, which turns a gas's rigid motions into soft vibrations and is fitted to calculated ones, so their prefactors are only typical ones. On 919 calculated states, most of them outside that fit, it misses the free energy's thermal part by 12% on average (about 13-fold in a rate at 280 °C), and by far more with bulky ligands, so it's shifted to match a like calculated state where there is one. Every site is taken to cover 0.2 nm², to match the calculated one, to ignore its neighbours and to trap each molecule that strikes it while it's empty. Desorption follows from that by detailed balance. “At once” marks a constant over kT/h, about 10¹³ s⁻¹, where this theory fails and no spread is given. A reaction's rate is how fast an unreacted site is converted for good, if that were its only reaction. A product can fall back until its by-product leaves, or until a further step uses it up, which is assumed to take a second. Only the time that a site spends unreacted is counted, so a rate can exceed that step's. The rate includes the wait for a molecule, so it can't exceed the collisions, and methods that all reach that limit may still differ on the barrier. Tunnelling, other conformers and a weakly bound molecule's free gliding are left out, so the spread isn't the whole error. These are single steps on an ideal face, and not rates of growth.", "celsius": [150, 250, 350, 450], "gas_pressure_Pa": 10, "log10_collisions_with_a_site_per_second": [4.5, 4.4, 4.4, 4.3], "the_whole_molecule": {"vibrations": "calculated", "entropy_of_adsorption_J_per_mol_K_at_250_C_and_1_bar": -103, "desorption": {"log10_rate_constant_per_second": {"r²SCAN+rVV10": ["at once", "at once", "at once", "at once"], "rev-vdW-DF2": ["at once", "at once", "at once", "at once"], "optB88-vdW": [12.4, 12.6, 12.8, 12.8], "HSE06-D3(BJ)": [12.3, 12.6, 12.7, 12.8], "ωB97M-V": [12.6, 12.8, 12.9, 13.0]}}, "log10_share_of_sites_taken_if_it_did_not_react": {"r²SCAN+rVV10": [-8.7, -8.8, -8.9, -8.9], "rev-vdW-DF2": [-8.6, -8.8, -8.9, -8.9], "optB88-vdW": [-7.9, -8.2, -8.4, -8.5], "HSE06-D3(BJ)": [-7.8, -8.2, -8.3, -8.5], "ωB97M-V": [-8.1, -8.4, -8.5, -8.6], "spread": [0.9, 0.6, 0.6, 0.4]}}, "reactions": [{"equation": "Si–H* + GeH₄ → Si–GeH₃* + H₂", "vibrations": "calculated", "over_its_transition_state_from_the_bound_molecule": {"log10_prefactor_per_second_at_250_C": 11.8, "arrhenius_activation_energy_eV_at_250_C": {"r²SCAN+rVV10": 2.33, "rev-vdW-DF2": 2.11, "optB88-vdW": 2.16, "HSE06-D3(BJ)": 2.33, "ωB97M-V": 2.76}, "log10_rate_constant_per_second": {"r²SCAN+rVV10": [-15.9, -10.6, -7.0, -4.4], "rev-vdW-DF2": [-13.3, -8.5, -5.3, -2.9], "optB88-vdW": [-14.0, -9.0, -5.7, -3.3], "HSE06-D3(BJ)": [-16.0, -10.7, -7.0, -4.4], "ωB97M-V": [-21.1, -14.8, -10.5, -7.4], "spread": [7.8, 6.3, 5.2, 4.5]}}, "log10_chance_that_a_colliding_molecule_reacts_before_it_leaves": {"r²SCAN+rVV10": [-29.0, -23.9, -20.3, -17.7], "rev-vdW-DF2": [-26.4, -21.7, -18.5, -16.2], "optB88-vdW": [-26.3, -21.7, -18.5, -16.1], "HSE06-D3(BJ)": [-28.3, -23.2, -19.8, -17.2], "ωB97M-V": [-33.6, -27.6, -23.4, -20.4], "spread": [7.3, 5.9, 4.9, 4.3]}, "log10_rate_per_site_per_second_if_it_were_the_only_reaction": {"r²SCAN+rVV10": [-24.6, -19.4, -15.9, -13.4], "rev-vdW-DF2": [-21.9, -17.3, -14.1, -11.8], "optB88-vdW": [-21.9, -17.3, -14.1, -11.8], "HSE06-D3(BJ)": [-23.8, -18.8, -15.4, -12.9], "ωB97M-V": [-29.2, -23.2, -19.0, -16.0], "spread": [7.3, 5.9, 4.9, 4.2]}}, {"equation": "GeH₄ → GeH₃* + H*, opening one of the face's Si–Si bonds", "note": "By r²SCAN+rVV10 at 350 °C its product mostly falls back, so its rate rests on the assumed further step, and would be higher if that is quicker.", "vibrations": "calculated and estimated", "over_its_transition_state_from_the_bound_molecule": {"log10_prefactor_per_second_at_250_C": 11.6, "log10_rate_constant_per_second": {"r²SCAN+rVV10": [-17.5, -11.9, -8.1, -5.4], "rev-vdW-DF2": [-16.2, -10.9, -7.3, -4.7], "optB88-vdW": [-17.4, -11.8, -8.1, -5.3], "HSE06-D3(BJ)": [-17.6, -12.0, -8.2, -5.5], "ωB97M-V": [-22.0, -15.6, -11.2, -8.1], "spread": [5.8, 4.7, 3.9, 3.4]}}, "log10_rate_per_site_per_second_if_it_were_the_only_reaction": {"r²SCAN+rVV10": [-26.1, -20.8, -18.3, -17.3], "rev-vdW-DF2": [-24.8, -19.8, -18.1, -17.3], "optB88-vdW": [-25.3, -20.1, -17.8, -16.9], "HSE06-D3(BJ)": [-25.4, -20.2, -16.9, -16.0], "ωB97M-V": [-30.1, -24.0, -19.8, -16.9], "spread": [5.3, 4.2, 2.9, 1.3]}}]}, "run_times": ["placing of the adsorbate's starts, by geometry alone: 3 s on 4 vCPUs (AMD EPYC).", "relaxations with a learned potential, and not DFT, 2 runs (89 atoms): 1 to 11 s each on one shared H100.", "anneals by molecular dynamics, and relaxations with a learned potential, and not DFT, 3 runs (87 to 89 atoms): 21 to 61 s each on one shared H100.", "search for poses with the learned potential PET-MAD-S 1.6.0 and D3 (89 atoms): 595 s on 16 vCPUs (Intel Xeon).", "r²SCAN+rVV10 relaxation, with the learned potential PET-MAD choosing the steps, 14 runs (84 to 89 atoms): 35 to 157 s each on 16 vCPUs (AMD EPYC, Intel Xeon).", "r²SCAN+rVV10 single point, with a search for lower electronic states, 15 runs (84 to 89 atoms): 55 to 228 s each on 16 vCPUs (AMD EPYC, Intel Xeon).", "r²SCAN+rVV10 relaxation of a molecule in the DFT code, with the learned potential PET-MAD choosing the steps, 2 runs (2 to 5 atoms): 23 to 33 s each on 8 vCPUs (AMD EPYC, Intel Xeon).", "r²SCAN+rVV10 single point of a molecule in the DFT code, with a search for lower electronic states, 2 runs (2 to 5 atoms): 32 to 52 s each on 8 vCPUs (AMD EPYC, Intel Xeon).", "search for the step's paths with the learned potential PET-MAD and D3(BJ), 2 runs (89 atoms): 1,573 to 3,484 s each on 16 vCPUs (AMD EPYC, Intel Xeon).", "first guesses at the step's saddles with the learned potential PET-MAD and D3(BJ), 2 runs (89 atoms): 164 to 170 s each on 16 vCPUs (Intel Xeon).", "searches for saddles and their ends with a learned potential, and not DFT, 6 runs (89 atoms): 10 to 99 s each on one shared H100.", "turning groups about their bonds, with no energies, 2 runs: 2 to 3 s each on 4 vCPUs (AMD EPYC).", "checks of the proposed structures with the learned potential PET-MAD and D3(BJ), 2 runs (89 atoms): 74 to 88 s each on 8 vCPUs (AMD EPYC).", "r²SCAN+rVV10 search for saddles and their ends in the DFT code, with the learned potential PET-MAD choosing the steps, 2 runs (89 atoms): 893 to 2,176 s each on 32 vCPUs (Intel Xeon).", "search for the lowest product with the learned potential PET-MAD and D3(BJ) (89 atoms): 73 s on 16 vCPUs (Intel Xeon).", "rev-vdW-DF2 single point, with a search for lower electronic states, 4 runs (84 to 89 atoms): 33 to 141 s each on 16 vCPUs (AMD EPYC, Intel Xeon).", "optB88-vdW single point, with a search for lower electronic states, 4 runs (84 to 89 atoms): 45 to 154 s each on 16 vCPUs (AMD EPYC, Intel Xeon).", "HSE06-D3(BJ) single point, with a search for lower electronic states, 4 runs (84 to 89 atoms): 239 to 574 s each on 16 vCPUs (AMD EPYC, Intel Xeon).", "ωB97M-V single point, with a search for lower electronic states, 4 runs (84 to 89 atoms): 1,613 to 3,301 s each on 16 vCPUs (AMD EPYC, Intel Xeon).", "rev-vdW-DF2 single point of a molecule in the DFT code, with a search for lower electronic states, 2 runs (2 to 5 atoms): 31 s each on 8 vCPUs (Intel Xeon).", "optB88-vdW single point of a molecule in the DFT code, with a search for lower electronic states, 2 runs (2 to 5 atoms): 32 s each on 8 vCPUs (Intel Xeon).", "HSE06-D3(BJ) single point of a molecule in the DFT code, with a search for lower electronic states, 2 runs (2 to 5 atoms): 9 to 35 s each on 8 vCPUs (Intel Xeon).", "ωB97M-V single point of a molecule in the DFT code, with a search for lower electronic states, 2 runs (2 to 5 atoms): 80 to 119 s each on 8 vCPUs (Intel Xeon).", "rev-vdW-DF2 single points on 4 structures in the DFT code, with a search for lower electronic states (89 atoms): 594 s on 16 vCPUs (Intel Xeon).", "optB88-vdW single points on 4 structures in the DFT code, with a search for lower electronic states (89 atoms): 201 s on 16 vCPUs (AMD EPYC).", "HSE06-D3(BJ) single points on 4 structures in the DFT code, with a search for lower electronic states (89 atoms): 1,007 s on 16 vCPUs (AMD EPYC).", "ωB97M-V single points on 4 structures in the DFT code, with a search for lower electronic states (89 atoms): 15,695 s on 16 vCPUs (Intel Xeon).", "rev-vdW-DF2 single points on 3 structures in the DFT code, with a search for lower electronic states (89 atoms): 450 s on 16 vCPUs (Intel Xeon).", "optB88-vdW single points on 3 structures in the DFT code, with a search for lower electronic states (89 atoms): 472 s on 16 vCPUs (Intel Xeon).", "HSE06-D3(BJ) single points on 3 structures in the DFT code, with a search for lower electronic states (89 atoms): 715 s on 16 vCPUs (AMD EPYC).", "ωB97M-V single points on 3 structures in the DFT code, with a search for lower electronic states (89 atoms): 2,959 s on 16 vCPUs (AMD EPYC).", "r²SCAN+rVV10 force constants by finite differences in the DFT code, 7 runs (84 to 89 atoms): 172 to 1,393 s each on 16 vCPUs (AMD EPYC, Intel Xeon).", "r²SCAN+rVV10 force constants by finite differences in the DFT code, 2 runs (2 to 5 atoms): 53 to 442 s each on 8 vCPUs (Intel Xeon)."]}